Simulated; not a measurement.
{"formula": "SrCN2", "space_group": "R-3m", "property": "electric field gradients and quadrupole couplings", "method": {"name": "r²SCAN", "program": "dft", "known_error": "In our tests on 74 crystals, 83 quadrupole couplings of various elements lay typically 10% from the measured ones, and within 25% four times in five, though small ones can be far off."}, "notes": ["The gradients are for atoms at rest. Vzz is the tensor's principal value of largest size. A coupling is the size of eQVzz/h, for the isotope's tabulated quadrupole moment Q (Stone, IAEA, INDC(NDS)-0833, 2021).", "The remaining notes are on the crystal's structure and ground state.", "The gap in r²SCAN is typically 20 to 30% too narrow, by our tests."], "structure": {"cell": {"a": 3.972, "c": 15.096}, "sites": [["Sr", "3a", 0, 0, 0], ["C", "3b", 0, 0, 0.5], ["N", "6c", 0, 0, 0.4185]], "relaxed_in": "r²SCAN", "starting_structure": "a measured one from the Crystallography Open Database"}, "values": {"sites": {"Sr": {"Vzz_1e21_V_per_m2": 5.94, "asymmetry": 0.0, "isotope": "87Sr", "quadrupole_coupling_size_MHz": 43.8, "highest_NQR_line_MHz": 7.3}, "C": {"Vzz_1e21_V_per_m2": -4.19, "asymmetry": 0.0}, "N": {"Vzz_1e21_V_per_m2": 1.39, "asymmetry": 0.0, "Vzz_axis": "along c (towards a neighbouring C)", "isotope": "14N", "quadrupole_coupling_size_MHz": 0.685, "highest_NQR_line_MHz": 0.514}}}, "ground_state": {"method": "r²SCAN", "program": "dft", "energy_above_hull_meV_per_atom": 0, "magnetic_order": "none"}, "notes_on_the_results": {"notes": ["By Löwdin's projections, N's p orbital along the axis of Vzz holds 1.33 electrons, and the two across it 1.41 each on average. These counts move charge from anions to cations, so they compare only between sites with like neighbours, and to about 0.03 electron. So small an imbalance says little about the gradient."]}, "run_times": {"this_property": ["r²SCAN single point with electric field gradients (4 atoms, 675 k-points): 2 s on 4 vCPUs (AMD EPYC).", "r²SCAN single point (4 atoms, 675 k-points): 3 s on 4 vCPUs (Intel Xeon).", "Together these used 20 vCPU-seconds."]}}